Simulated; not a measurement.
{"formula": "RbK2Rh3F12", "space_group": "R-3m", "property": "orbital make-up of the electronic states", "method": {"name": "r²SCAN, with Löwdin's projections of the states", "program": "our DFT code", "known_error": "In our tests on 61 crystals, our DFT code and VASP agreed within 0.05 eV on a centre and 1 point on a share nine times in ten, but another choice of orbitals often changes a share by 10 to 60% of itself, and typically moves a centre by 0.1 eV, or by 0.3 for an early metal's d and 0.7 for a metal's p."}, "notes": ["Our DFT code projects the states on free atoms' orbitals, made orthogonal by Löwdin's method, and our own script averages over energy, so counts and shares are approximate.", "A shell's centre is the mean energy of the middle 80% of its filled states, over all its element's atoms, and its marks are the means around their 10% and 90% points. Its count includes its share of the bonds, so a formally empty shell has one too.", "What a shell has below the lowest energy that is counted, as in the 2s bands of N, O and F, is left out, so its count can be short.", "Energies are from the valence-band top, and states are counted down to −12 eV, or −17 for Rb 4p and K 3p. A shell may have gaps between its marks, so its centre is a mean and needn't be a level. Weight in a distant band can pull a mark far out, and the centre too.", "The shares of the highest filled and the lowest empty state are means over any states that are degenerate with them. Those within 0.3 eV can differ, since a flatter band nearby can outweigh that state.", "The rest of the states lies in shells that aren't named, such as most elements' outer s, or in no orbital, as between the atoms. Most metals' empty p shells aren't projected on, so their neighbours' counts and shares take in part of that weight.", "These states are calculated without spin–orbit coupling, which would split Rb 4p.", "The remaining notes are on the crystal's structure and ground state.", "In our tests on compounds of Rh, Ir, Pd, Pt or Au with oxygen or a halogen, the gap in r²SCAN was typically 30 to 50% narrower than HSE06's, which may itself be too wide."], "values": {"filled_shells": {"Rb 4p": {"electrons_per_atom": 6.0, "centre_eV": -8.55, "lower_mark_eV": -8.7, "upper_mark_eV": -7.7}, "K 3p": {"electrons_per_atom": 6.0, "centre_eV": -11.9, "lower_mark_eV": -12.0, "upper_mark_eV": -11.8}, "Rh 4d": {"electrons_per_atom": 7.1, "centre_eV": -2.07, "lower_mark_eV": -6.5, "upper_mark_eV": -0.1}, "F 2p": {"electrons_per_atom": 5.6, "centre_eV": -4.28, "lower_mark_eV": -6.7, "upper_mark_eV": -1.9}}, "shares_within_0.3_eV_of_the_valence_band_top_percent": {"Rh 4d": 67, "F 2p": 31, "the rest": 2}, "shares_within_0.3_eV_of_the_conduction_band_bottom_percent": {"Rh 4d": 72, "F 2p": 21, "the rest": 7}, "shares_of_the_highest_filled_state_percent": {"Rh 4d": 68, "F 2p": 30, "the rest": 2}, "shares_of_the_lowest_empty_state_percent": {"Rh 4d": 73, "F 2p": 20, "the rest": 7}}, "structure": {"cell": {"a": 7.332, "c": 18.406}, "sites": [["Rb", "3a", 0, 0, 0], ["K", "6c", 0, 0, 0.3737], ["Rh", "9d", 0.5, 0, 0.5], ["F", "18h", 0.1357, 0.8643, 0.1435], ["F", "18h", 0.1359, 0.8641, 0.7292]], "relaxed_in": "r²SCAN", "starting_structure": "a calculated one from the Alexandria database"}, "ground_state": {"method": "r²SCAN", "program": "our DFT code", "energy_above_hull_meV_per_atom": 26, "magnetic_order": "none"}, "notes_on_the_results": {"notes": ["The highest energy at which Rb 4p holds most of the states is −8.43 eV, and the next band begins 0.55 eV above that. The highest energy at which K 3p holds most of the states is −11.83 eV, and the next band begins 3.05 eV above that."]}, "run_times": {"this_property": ["Our DFT code, r²SCAN single point with density of states (18 atoms, 4×4×4 k-mesh, 9×9×9 k-mesh for the density of states): 25 s on 16 vCPUs (Intel Xeon)."]}}